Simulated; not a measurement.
{"formula": "C4H8N10O4", "space_group": "P2_1/c", "property": "relaxed structure and formation energy", "method": {"name": "r²SCAN+rVV10", "program": "dft", "known_error": "On molecular and organic crystals with hydrogen in our tests, none with a Hubbard U, it put 14 formation energies 0.1 eV per atom below their measured enthalpies, and made volumes 5% too small, on average. Its competing phases and elements may have used any of our builds. Put on one zero, their energies agreed within 0.13 meV per atom in nine of ten, but about one magnetic run in fifty ended in another state."}, "notes": ["The hull is built from a list of measured and predicted phases of these elements, in the same method. Most of those were relaxed by a learned potential and then loosely by DFT, which in a few left the potential's cell as it was.", "The formation energy leaves out zero-point energy, which matters with so much hydrogen, and in our tests those of compounds rich in N–H bonds lay 0.06 to 0.19 eV per atom below their measured enthalpies.", "The cohesive energy is relative to free atoms, and not to free molecules.", "An organic compound can lie far above the hull and still keep, since its bonds change only over high barriers.", "The groups are judged by their atoms' distances, and leave out bonds to metals.", "A label such as C1 counts that element's sites, in the structure's order.", "The formation energy is relative to graphite, H₂ molecules, O₂ molecules and N₂ molecules.", "Our list of phases has no other structure of this formula, so none was compared.", "In a crystal of molecules, the gap in r²SCAN+rVV10 was typically 35 to 45% narrower than by G₀W₀ in our tests."], "values": {"formation_energy_eV_per_atom": -0.33, "energy_above_hull_meV_per_atom": 210, "cohesive_energy_eV_per_atom": 4.52, "band_gap_eV": 3.79, "gap_is_direct": true, "least_direct_gap_eV": 3.79, "density_g_per_cm3": 1.79, "volume_Å3_per_atom": 9.3, "magnetic_order": "none", "covalent_groups_of_non_metals_per_formula_unit": {"C2O4": 1, "CH4N5": 2}, "dimensions_of_bonding": 0, "is_polar": false, "nearest_neighbours_Å": {"H–N": 1.01, "C–O": 1.23, "N–N": 1.27, "C–N": 1.32}, "neighbours": {"C1": "2 O at 1.23 and 1.28 Å (126° apart) and 1 C at 1.55 Å", "C2": "3 N (1 at 1.32 and 2 at 1.34 Å)", "H1": "1 N at 1.01 Å, facing 1 O at 1.99 Å (N–H···O 138°)", "H2 and H3": "1 N at 1.06 to 1.08 Å, facing 1 O at 1.52 to 1.60 Å (N–H···O 157 to 172°)", "H4": "1 N at 1.02 Å, facing 1 N at 2.08 Å (N–H···N 171°)", "O1 and O2": "1 C at 1.23 to 1.28 Å", "N1 and N4": "1 H at 1.06 to 1.08 Å, 1 C at 1.34 Å and 1 N at 1.35 Å (C–N–N 109 to 110°)", "N2": "2 H at 1.01 and 1.02 Å (119° apart) and 1 C at 1.32 Å", "N3 and N5": "2 N at 1.27 to 1.35 Å (108 to 109° apart)"}, "lowest_mixture_of_other_formulas": [{"formula": "NH4HCO3", "space_group": "Pccn", "share_of_atoms": 0.385, "formation_energy_eV_per_atom": -0.965, "structure_is_from": "the Materials Project"}, {"formula": "N2", "space_group": "P4_2/mnm", "share_of_atoms": 0.308, "formation_energy_eV_per_atom": -0.047, "structure_is_from": "the Materials Project"}, {"formula": "NH4CH2O2N", "space_group": "Ibam", "share_of_atoms": 0.211, "formation_energy_eV_per_atom": -0.731, "structure_is_from": "the Materials Project"}, {"formula": "C", "share_of_atoms": 0.096}], "energy_above_that_mixture_meV_per_atom": 210}, "measured": ["The calculation began from the structure of COD 7215700 (doi:10.1039/c4ce00259h).", "Measured: volume 10.07 Å³/atom (296 K, diffraction)."], "structure": {"cell": {"a": 3.453, "b": 11.501, "c": 12.351, "beta": 99.81}, "sites": [["C", "4e", 0.0523, 0.0608, 0.4795], ["C", "4e", 0.4046, 0.7282, 0.7653], ["H", "4e", 0.2965, 0.7228, 0.4125], ["H", "4e", 0.2523, 0.5591, 0.8289], ["H", "4e", 0.3659, 0.1756, 0.3623], ["H", "4e", 0.4629, 0.6115, 0.3354], ["O", "4e", 0.0021, 0.1476, 0.5341], ["O", "4e", 0.1876, 0.0604, 0.3895], ["N", "4e", 0.3329, 0.6136, 0.7673], ["N", "4e", 0.3545, 0.6932, 0.3396], ["N", "4e", 0.4083, 0.5647, 0.6736], ["N", "4e", 0.4793, 0.2542, 0.3318], ["N", "4e", 0.4801, 0.1438, 0.8861]], "relaxed_in": "r²SCAN+rVV10", "before_relaxation": {"source": "a measured one from the Crystallography Open Database", "space_group": "P2_1/c", "cell": {"a": 3.638, "b": 11.723, "c": 12.387, "beta": 97.7}, "sites": [["C", "4e", 0.0573, 0.0593, 0.4803], ["C", "4e", 0.4262, 0.7401, 0.7704], ["H", "4e", 0.3136, 0.7036, 0.4064], ["H", "4e", 0.316, 0.587, 0.847], ["H", "4e", 0.3906, 0.1789, 0.3499], ["H", "4e", 0.4422, 0.6128, 0.3361], ["O", "4e", 0.003, 0.1444, 0.5321], ["O", "4e", 0.2046, 0.056, 0.3921], ["N", "4e", 0.3433, 0.6293, 0.7732], ["N", "4e", 0.3897, 0.6832, 0.3465], ["N", "4e", 0.4111, 0.5791, 0.6783], ["N", "4e", 0.4608, 0.2432, 0.326], ["N", "4e", 0.4738, 0.1561, 0.8809]]}}, "notes_on_the_results": {"notes": ["DFT reaches this structure both by itself and after a learned potential has taken the relaxation's first steps. No distortion of lower symmetry was looked for, except any that an order of spins or orbitals brings, so the crystal may be unstable against one.", "Its volume ends 8% smaller than in the measured structure from which it began. The calculation leaves out thermal and zero-point expansion.", "The strongest bonds, judged by their lengths, form separate CH₄N₅ and C₂O₄ groups, and the shortest contact between those is H–O at 1.52 Å. Between atoms other than H it is O–N at 2.59 Å.", "The relaxed crystal is itself among the listed phases, and the Materials Project or the COD lists a sample in its space group.", "No moments survive from a start with parallel spins.", "The band gap is direct, at Γ."]}, "run_times": {"relaxation_and_ground_state": ["The learned potential PET-MAD, first guess at the structure, which DFT may not use (52 atoms): 23 s on 4 vCPUs (AMD EPYC).", "r²SCAN+rVV10 single point, 2 runs (52 atoms, 24 k-points, spin-polarised): 12 to 13 s each on 16 vCPUs (AMD EPYC).", "r²SCAN+rVV10 relaxation, 5 runs (52 atoms): from 6 s (24 k-points, 2 steps) to 29 s (24 k-points, 15 steps) on 16 vCPUs (AMD EPYC), summing to 90 s.", "r²SCAN+rVV10 single point with band energies, 2 runs (52 atoms, 24 k-points): 17 s (bands at 41 k-points) and 21 s (bands at 75 k-points) on 16 vCPUs (AMD EPYC).", "Together these used 42 vCPU-minutes."]}}